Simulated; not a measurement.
{"formula": "WNi6Rh2", "space_group": "C2/m", "property": "plasma frequency and Fermi velocity", "method": {"name": "r²SCAN", "program": "Our DFT code and BoltzTraP2 26.3.1", "known_error": "In our tests on 28 metals, its plasma frequencies missed the measured ones by 13% in the median and were mostly too high, most of all in the magnets Fe and FeSn, at 1.7 and 2.6 times the measured."}, "notes": ["BoltzTraP2 interpolated the bands from 4302 irreducible k-points. The sums over the Fermi surface are at 300 K, without spin–orbit coupling. The plasma frequency is Drude's, unscreened. All electrons are taken to have one mean free path λ, which isn't calculated. Correlations that make electrons heavier are left out.", "These are the figures of the magnetic order that is given, and can change much with that order.", "The remaining notes are on the crystal's structure and ground state.", "r²SCAN can give a metal moments that are too large, or that the real one lacks, and can choose the wrong order."], "values": {"plasma_frequency_eV": 3.86, "rms_fermi_velocity_1e5_m_per_s": 2.7, "resistivity_times_mean_free_path_1e-16_ohm_m2": 10.1, "lowest_plasma_frequency_eV": 3.27, "highest_plasma_frequency_eV": 4.19, "resistivity_times_mean_free_path_along_best_axis_1e-16_ohm_m2": 8.79, "resistivity_times_mean_free_path_along_worst_axis_1e-16_ohm_m2": 13.2, "spin_polarisation_of_current_percent": 4}, "structure": {"cell": {"a": 10.881, "b": 3.582, "c": 5.781, "beta": 108.5}, "sites": [["W", "2a", 0, 0, 0], ["Ni", "4i", 0.1185, 0, 0.6801], ["Ni", "4i", 0.226, 0, 0.3324], ["Ni", "4i", 0.3292, 0, 0.998], ["Rh", "4i", 0.4448, 0, 0.6694]], "relaxed_in": "r²SCAN", "starting_structure": "a calculated one from the Alexandria database"}, "ground_state": {"method": "r²SCAN", "program": "our DFT code", "energy_above_hull_meV_per_atom": 64, "magnetic_order": "ferromagnetic"}, "repeats": [{"of": "a sum over the Fermi surface", "report": ["Fermi surface at 300 K, on the structure that our DFT code relaxed, by BoltzTraP2 on VASP's bands in r²SCAN without spin–orbit coupling.", "The plasma frequency is 4.24 eV along b, 4.10 at 15° from the normal to the bc plane and 3.32 at 15° from c, with a root mean square of 3.91. The root-mean-square velocity is 2.74 × 10⁵ m/s.", "With one mean free path for all electrons, the resistivity times that path is 8.74 × 10⁻¹⁶ Ω m² along b, 9.10 at 10° from [101] and 13.0 at 23° from c, with a harmonic mean of 9.96.", "The mean plasma frequency is 2.82 eV for the majority spin and 2.71 eV for the minority spin, which add in squares. In this sum the two have 0.29 and 0.63 states per eV and atom, with root-mean-square velocities of 3.53 and 2.29 × 10⁵ m/s. With one relaxation time, the current's spin polarisation is 4%, in favour of the majority spin.", "Each run chooses its own uniform k-mesh, which here has 47,916 points, so part of any difference from another run may be the mesh's."], "run_times": {"this_calculation": ["BoltzTraP2, band interpolation and Boltzmann transport, 3 runs (9 atoms, 15 bands): from 5 s (218 irreducible k-points) to 15 s (1,513 irreducible k-points) on 4 vCPUs (AMD EPYC), summing to 27 s.", "BoltzTraP2, band interpolation and Boltzmann transport, 2 runs (9 atoms, 15 bands): 49 s (4,302 irreducible k-points) and 7.0 min (12,178 irreducible k-points) on 32 vCPUs (AMD EPYC)."]}}], "notes_on_the_results": {"notes": ["The plasma frequency is 4.19 eV along b, 4.04 at 15° from the normal to the bc plane and 3.27 at 15° from c, with a root mean square of 3.86.", "The resistivity times λ is 8.79 × 10⁻¹⁶ Ω m² along b, 9.24 at 10° from [101] and 13.2 at 23° from c, with a harmonic mean of 10.1.", "The mean plasma frequency is 2.78 eV for the majority spin and 2.67 eV for the minority spin, which add in squares. In these sums the two spins have 0.29 and 0.64 states per eV and atom, with root-mean-square velocities of 3.51 and 2.25 × 10⁵ m/s. With one relaxation time, the current's spin polarisation is 4%, in favour of the majority spin."]}, "run_times": {"this_property": ["Our DFT code, r²SCAN single point with band energies, 19 runs (9 atoms, 960 k-points, spin-polarised): from 25 s to 63 s (both of those: bands at 478 k-points) on 16 vCPUs (AMD EPYC), summing to 13 min.", "BoltzTraP2, band interpolation and Boltzmann transport, 3 runs (9 atoms, 15 bands): from 6 s (218 irreducible k-points) to 19 s (1,513 irreducible k-points) on 4 vCPUs (AMD EPYC), summing to 34 s.", "BoltzTraP2, band interpolation and Boltzmann transport (9 atoms, 15 bands, 4,302 irreducible k-points): 61 s on 32 vCPUs (AMD EPYC).", "Together these used 3.9 vCPU-hours."]}}